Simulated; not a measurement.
{"formula": "YbZn2As2", "space_group": "P-3m1", "property": "surface energy and work function", "of": {"face": "(1 0 -1 0)", "terminations": ["ZnAs, with ZnAs at 1.20 Å beneath it as cut", "Yb, with ZnAs at 1.20 Å beneath it as cut"]}, "method": {"name": "r²SCAN on a slab", "program": "dft", "known_error": "In our r²SCAN tests, work functions were 0.2 eV too low on average and up to 0.7 (37 faces of 16 crystals), and five elements' mean surface energies within 21% of measurement; compounds' are untested."}, "notes": ["The surface stress is rough: in our test on one face of a metal, it went from 0.8 to 1.9 N/m with the mesh and the thickness.", "The cut breaks 10.6 Yb–As (2.96 Å), 10.6 Yb–Zn (3.46 Å) and 7.1 Zn–As (2.51 Å) bonds per nm², besides 3.5 Zn–Zn (3.02 Å) contacts, for the two new faces together.", "The slab's two sides differ, so its energy and stress are their means, and any pair of numbers is in the order of the terminations.", "The slab is bare and stoichiometric. A learned potential (PET-OMat) chose its cut and starting positions, from which r²SCAN relaxed it, with its middle held. A reconstruction may have been missed, and no other thickness was tried.", "The values leave out spin–orbit coupling.", "The remaining notes are on the crystal's structure and ground state.", "r²SCAN binds trivalent Yb too weakly, by about 0.6 eV for each Yb atom beyond its usual error, and divalent YbCl₂ by 0.4, in our tests against measurement."], "caution": "The crystal's structure or ground state is in some doubt; see the notes after the results.", "structure": {"cell": {"a": 4.155, "c": 6.818}, "sites": [["Yb", "1a", 0, 0, 0], ["Zn", "2d", "1/3", "2/3", 0.365], ["As", "2d", "1/3", "2/3", 0.7444]], "relaxed_in": "r²SCAN", "starting_structure": "a calculated one from the Materials Project", "slab": {"atoms": 20, "thickness_A": 14.4, "surface_cell": {"a": 4.15, "b": 6.82, "gamma": 90.0}}}, "values": {"mean_surface_energy_J_per_m2": 1.0, "work_function_eV": [5.51, 3.0], "mean_tensile_surface_stress_averaged_over_directions_N_per_m": 0.9, "outer_atoms_move_out_from_slab_middle_A": [{"Zn": -0.57, "As": 0.08}, {"Yb": -0.26}]}, "ground_state": {"method": "r²SCAN", "program": "dft", "energy_above_hull_meV_per_atom": 0, "magnetic_order": "none"}, "notes_on_the_results": {"notes": ["Another cut of this face gives 1.12 J/m², as the mean of its two sides.", "Another cut of this face gives 0.88 J/m².", "The remaining notes are on the crystal's structure and ground state.", "r²SCAN puts ytterbium's filled 4f states too high, which often closes a gap. In that functional the crystal's electrons nearly fill whole bands, so the real one may well be a semiconductor.", "Spin–orbit coupling takes the ground state's density of states at the Fermi level from 0.14 to 1.52 per eV per atom. So large a change may come from a sharp peak, and is then unreliable."]}, "run_times": {"this_property": ["The learned potential PET-OMat, first guess at the structure, which DFT may not use (5 atoms): 8 s on 4 vCPUs (AMD EPYC).", "The learned potential PET-OMat, screening and relaxations of candidate slabs, 3 runs (at most 112 atoms): from 25 s (1 face) to 2.2 min (12 faces) on 16 vCPUs, summing to 3.4 min.", "r²SCAN relaxation in a fixed cell, 5 runs (cell with vacuum): from 7 s (15 atoms, 81 k-points, 5 steps) to 5.6 min (40 atoms, 25 k-points, 11 steps) on 16 vCPUs, summing to 9.7 min.", "r²SCAN single point, 7 runs: from 7 s (15 atoms, 169 k-points, cell with vacuum) to 5.2 min (40 atoms, 49 k-points, cell with vacuum) on 16 vCPUs, summing to 8.9 min.", "r²SCAN single point, 2 runs (5 atoms): 20 s (1,690 k-points) and 88 s (1,976 k-points) on 4 vCPUs (Intel Xeon).", "Together these used 6.0 vCPU-hours.", "These runs were for 5 cuts of its faces together."]}}